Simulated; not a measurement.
{"formula": "Ca2Pt3O8", "space_group": "R-3m", "property": "point defect", "of": {"defect": "Pt on Ca's site"}, "method": {"name": "HSE06 supercell at one k-point, with the atoms held where r²SCAN left them after a search in PBEsol, and corrected for its size", "program": "VASP 6.6.1, with our DFT code for the band gap and the permittivities, and pydefect 0.10.1 for the correction", "known_error": "This sort of defect wasn't checked systematically, but donors' levels deeper than 0.1 eV were 0.3 eV from measured ones on average, and anion vacancies' 0.5 eV."}, "notes": ["Charges from +4 to −2 were calculated, in a supercell of 78 atoms whose images lie 10.8 Å apart. There, at one mean-value k-point, away from Γ, VASP relaxed 24 defect structures with PBEsol, and then, with r²SCAN, the best at each charge that the defect held. A relaxation stops, often at its first step in the second functional, once it is predicted to gain under 4 meV more in the first or 8 meV in the second, and that gain is counted. One that runs out of steps may have up to 50 meV left. The size correction (after Kumagai and Oba) uses a static permittivity of 7.4 to 9.5 by axis.", "Where Pt has a partly filled d or f shell, its levels are less sure, since its structures and spins come from semilocal functionals, and a hybrid too can misplace such a shell. This method has missed carriers that trap themselves on low-spin Co in its oxides, so it may miss one on Pt here, and a level near a band edge may in truth be deeper.", "Each charge's spin was chosen at a k-point that splits degenerate levels, and in PBEsol unless another came close there, so a higher one may be the true one. Only the nearest neighbours are listed, so longer bonds may be left out.", "The remaining notes are on the crystal's structure and ground state.", "In our tests on compounds of Rh, Ir, Pd, Pt or Au with oxygen or a halogen, the gap in r²SCAN was typically 30 to 50% narrower than HSE06's, which may itself be too wide."], "caution": "Some of these results are doubtful; see the notes after them.", "structure": {"cell": {"a": 6.223, "c": 15.366}, "sites": [["Ca", "6c", 0, 0, 0.3548], ["Pt", "9d", 0.5, 0, 0.5], ["O", "6c", 0, 0, 0.1045], ["O", "18h", 0.149, 0.851, 0.2377]], "relaxed_in": "r²SCAN", "starting_structure": "a measured one from the Crystallography Open Database"}, "values": {"host_band_gap_eV": 2.91, "stable_charges": [1, 0, -2], "transition_levels": [{"charges": "+1/0", "above_valence_band_eV": 0.32, "below_conduction_band_eV": 2.59}, {"charges": "0/-2", "above_valence_band_eV": 2.54, "below_conduction_band_eV": 0.37}]}, "ground_state": {"method": "r²SCAN", "program": "our DFT code", "energy_above_hull_meV_per_atom": 0, "magnetic_order": "none"}, "notes_on_the_results": {"notes": ["VASP then ran HSE06 on four of the defect's structures and on the perfect cell, with the atoms held. Those are the states that were stable in r²SCAN or might become so, with any other spin that lay lowest in PBEsol but that neither of the two could hold, and the hybrid hasn't tested any other charge. The valence-band top is the perfect cell's highest level, moved by r²SCAN's step from its k-point to the true top, and the gap of 2.9 eV is HSE06's by our DFT code. These values leave out spin–orbit coupling, which widens the ground state's gap by 0.06 eV.", "As the Fermi level rises through the gap, the defect's charge goes from +1 to 0, then −2. (+1/0) lies 0.32 eV above the valence-band top and 2.59 eV below the conduction-band bottom. (0/−2) lies 2.54 eV above the valence-band top and 0.37 eV below the conduction-band bottom. It takes more than one electron at once (negative U), and there the charge −1 lies 0.33 eV higher.", "Counting from the valence-band top, the study from r²SCAN's energies, in the same gap, has (0/−2) at 2.53 eV. Not all of that study's levels are settled.", "At a charge of +1, with one unpaired electron and 61% of the atoms' spin on one O and one Pt, it has 4 O at 2.05 Å, where Ca had 6 O at 2.29 to 2.41 Å (of which 2 O are now 2.98 to 3.00 Å away), and lies 0.7 Å off the site. At a charge of 0, it has 4 O at 2.05 Å, where Ca had 6 O at 2.29 to 2.41 Å (of which 2 O are now 2.98 Å away), and lies 0.7 Å off the site. At a charge of −2, with two unpaired electrons and 64% of the atoms' spin on two Pt, it has 4 O at 2.07 Å, where Ca had 6 O at 2.29 to 2.41 Å (of which 2 O are now 3.02 Å away), and lies 0.7 Å off the site.", "At a charge of −1, HSE06 leaves a force of 1.4 eV/Å, net of any in the perfect cell, on an atom of a localised state that misses being stable by 0.33 eV, so that state might gain up to some tenths of an eV by relaxing.", "In the study in r²SCAN, the last electron at a charge of −2 is bound hardly more deeply, if at all, than one that traps itself in the perfect crystal, which gains 0.55 eV with its self-interaction avoided. So it may belong or pass to the host, and that charge may not be stable. In such a compound of Pt, HSE06's gap may be too wide as well as too narrow, and the levels' depths err with it.", "The remaining notes are on the crystal's structure and ground state.", "Learned potentials relaxed some other structures of this formula and put them higher, and DFT didn't calculate them, so one may still be lower."]}, "run_times": {"this_property": ["Our DFT code, r²SCAN single point (13 atoms, 4×4×4 k-mesh): 6 s on 4 vCPUs (AMD EPYC).", "Our DFT code, HSE06 single point with band energies (13 atoms, 108 k-points, bands at 2 k-points): 61 s on 16 vCPUs (AMD EPYC).", "Our DFT code, r²SCAN single point with band energies (13 atoms, 5×5×5 k-mesh, bands at 4 k-points): 7 s on 4 vCPUs (AMD EPYC).", "Our DFT code, r²SCAN DFPT Γ-point phonons, permittivity and Born charges with their ground state (13 atoms, 108 k-points, further k-points of its own for the field's response): 32 s on 16 vCPUs (AMD EPYC).", "pydefect, finite-size charge corrections, 25 runs: 2 to 3 s each on 4 vCPUs (AMD EPYC), summing to 55 s.", "Its runs, timed or not, include those on the perfect crystal, and the semilocal search for the defect's structures."]}}